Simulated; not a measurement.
{"formula": "NbPt8Al2", "space_group": "C2/m", "property": "electric field gradients and quadrupole couplings", "method": {"name": "r²SCAN", "program": "dft", "known_error": "These runs use's own PAW data, which differ from the ground state's."}, "notes": ["The gradients are for atoms at rest. Vzz is the tensor's principal value of largest size. A coupling is the size of eQVzz/h, for the isotope's tabulated quadrupole moment Q (Stone, IAEA, INDC(NDS)-0833, 2021). A site's number counts its element's sites in the structure's order.", "Spin–orbit coupling is left out, which can move the gradients at and beside Pt. In our tests it moved some heavy elements' by next to nothing, and Bi's in Bi₂Se₃ by over half."], "caution": "Some of these results are doubtful; see the notes after them.", "values": {"sites": {"Nb": {"Vzz_1e21_V_per_m2": -3.71, "asymmetry": 0.32, "isotope": "93Nb", "quadrupole_coupling_size_MHz": 28.7, "highest_NQR_line_MHz": 4.75}, "Pt1": {"Vzz_1e21_V_per_m2": 12.1, "asymmetry": 0.56, "Vzz_axis": "at 54° to its shortest bond (to Al)"}, "Pt2": {"Vzz_1e21_V_per_m2": 4.91, "asymmetry": 0.72, "Vzz_axis": "towards a neighbouring Pt"}, "Pt3": {"Vzz_1e21_V_per_m2": -16.1, "asymmetry": 1.0}, "Pt4": {"Vzz_1e21_V_per_m2": -4.27, "asymmetry": 0.45, "Vzz_axis": "at 41° to its shortest bond (to Al)"}, "Al": {"Vzz_1e21_V_per_m2": -1.15, "asymmetry": 0.96, "isotope": "27Al", "quadrupole_coupling_size_MHz": 4.09, "highest_NQR_line_MHz": 1.09}}}, "structure": {"cell": {"a": 13.972, "b": 4.006, "c": 6.327, "beta": 109.79}, "sites": [["Nb", "2a", 0, 0, 0], ["Pt", "4i", 0.1091, 0, 0.4594], ["Pt", "4i", 0.1798, 0, 0.9309], ["Pt", "4i", 0.3541, 0, 0.8009], ["Pt", "4i", 0.4578, 0, 0.274], ["Al", "4i", 0.2827, 0, 0.3506]], "relaxed_in": "r²SCAN", "starting_structure": "a calculated one from the Alexandria database"}, "ground_state": {"method": "r²SCAN", "program": "dft", "energy_above_hull_meV_per_atom": 68, "magnetic_order": "none"}, "notes_on_the_results": {"notes": ["By Löwdin's projections in the DFT code, Pt1's d orbitals hold 9.05 electrons, and dxy + dx²−y² − (dxz + dyz)/2 − dz² is −0.02, with z along the axis of Vzz; Pt2's d orbitals hold 8.96 electrons, and dxy + dx²−y² − (dxz + dyz)/2 − dz² is +0.06, with z along the axis of Vzz; Pt3's d orbitals hold 9.01 electrons, and dxy + dx²−y² − (dxz + dyz)/2 − dz² is −0.04, with z along the axis of Vzz. These counts move charge from anions to cations, so they compare only between sites with like neighbours, and to about 0.03 electron. A positive imbalance makes Vzz more positive, but uneven p orbitals, which aren't counted, often outweigh it.", "The gradient at Pt1, Pt2, Pt3 and Pt4 is what is left of large parts that cancel.", "At Nb and Al, a coarser mesh of k-points may change the gradient by up to a quarter, or by 0.04 × 10²¹ V/m² where it is small.", "We haven't compared a gradient at Pt1, Pt2, Pt3 and Pt4 with measurement, so the known error doesn't cover it.", "Where the asymmetry is near 1, Vzz's sign and axis say little."]}, "run_times": {"this_property": ["r²SCAN single point with electric field gradients (11 atoms, 1,250 k-points): 32 s on 16 vCPUs (Intel Xeon).", "r²SCAN single point with electric field gradients on a coarser k-mesh as a check (11 atoms, 560 k-points): 79 s on 4 vCPUs (Intel Xeon).", "r²SCAN single point (11 atoms, 560 k-points): 16 s on 16 vCPUs (AMD EPYC).", "Together these used 18 vCPU-minutes."]}}